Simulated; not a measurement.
{"formula": "CaZnMn(AsO4)2(OH)·H2O", "space_group": "P1", "property": "band gap", "method": {"name": "HSE06, without phonons or spin–orbit coupling", "program": "dft", "known_error": "In our tests on 44 magnetic insulators of 3d metals, HSE06 missed the measured gap, mostly an edge of absorption, by 0.7 eV on average, and was usually too wide."}, "notes": ["Whether the gap is direct is judged in the zone of the magnetic cell, which is twice as large as the crystal's primitive cell and folds its bands.", "Excitations within a partly filled d shell can absorb light far below this gap.", "The remaining notes are on the crystal's structure and ground state.", "r²SCAN+U can choose the wrong magnetic order, or give one to a crystal that really has none."], "values": {"band_gap_eV": 3.48, "gap_type": "indirect", "least_direct_gap_eV": 3.53, "sizes_of_the_largest_moments_within_atomic_spheres_μB": {"Mn": 3.33}}, "structure": {"cell": {"a": 5.473, "b": 5.531, "c": 7.312, "alpha": 111.13, "beta": 96.38, "gamma": 109.9}, "sites": [["Ca", "1a", -0.0009, 0.0002, 0.0003], ["Zn", "1a", 0.9977, 0.9851, 0.496], ["Mn", "1a", 0.5043, 0.4986, 0.4979], ["H", "1a", 0.0303, 0.4926, 0.5209], ["H", "1a", 0.2088, 0.544, 0.7463], ["H", "1a", 0.79, 0.4553, 0.2649], ["As", "1a", 0.4136, 0.7882, 0.2006], ["As", "1a", 0.5855, 0.2093, 0.798], ["O", "1a", 0.1698, 0.4427, 0.5906], ["O", "1a", 0.2458, 0.7051, 0.967], ["O", "1a", 0.2481, 0.0768, 0.762], ["O", "1a", 0.3096, 0.032, 0.3489], ["O", "1a", 0.3202, 0.4947, 0.2532], ["O", "1a", 0.6779, 0.5044, 0.747], ["O", "1a", 0.6841, 0.9643, 0.6454], ["O", "1a", 0.7504, 0.923, 0.2373], ["O", "1a", 0.7532, 0.2909, 0.0303], ["O", "1a", 0.8296, 0.5547, 0.4167]], "relaxed_in": "r²SCAN+U (U = 1.7 eV on Mn)", "starting_structure": "a calculated one from the Materials Project"}, "ground_state": {"method": "r²SCAN+U", "program": "dft", "energy_above_hull_meV_per_atom": 0, "band_gap_eV": 1.89, "magnetic_order": "antiferromagnetic"}, "run_times": {"this_property": ["HSE06 single point with band energies (36 atoms, 24 k-points, bands at 6 k-points, spin-polarised): 99 s on 16 vCPUs (AMD EPYC)."]}}